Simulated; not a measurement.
{"formula": "BaMo3O10", "space_group": "P2_1/c", "property": "a calculation that gave no result", "of": {"calculation": "a search for hops in a learned potential", "settings": {"ion": "O", "by": "interstitial"}}, "method": {"name": "a search for hops in a learned potential, for the crystal as relaxed in r²SCAN", "program": "UPET 0.3.1, and the DFT code"}, "notes": ["The remaining notes are on the crystal's structure and ground state.", "The gap in r²SCAN is typically 20 to 30% too narrow, by our tests."], "structure": {"cell": {"a": 7.063, "b": 7.571, "c": 15.136, "beta": 106.34}, "sites": [["Ba", "4e", 0.1779, 0.1276, 0.3165], ["Mo", "4e", 0.2817, 0.1371, 0.6002], ["Mo", "4e", 0.3296, 0.6474, 0.6348], ["Mo", "4e", 0.3479, 0.6276, 0.4148], ["O", "4e", 0.1068, 0.1468, 0.6607], ["O", "4e", 0.111, 0.6113, 0.6617], ["O", "4e", 0.1464, 0.1297, 0.4877], ["O", "4e", 0.189, 0.6153, 0.3066], ["O", "4e", 0.1961, 0.636, 0.4909], ["O", "4e", 0.3439, 0.6127, 0.1195], ["O", "4e", 0.3663, 0.1205, 0.1149], ["O", "4e", 0.4318, 0.1128, 0.929], ["O", "4e", 0.4332, 0.6394, 0.9157], ["O", "4e", 0.4953, 0.135, 0.7577]], "relaxed_in": "r²SCAN", "starting_structure": "a calculated one from the Materials Project"}, "ground_state": {"method": "r²SCAN", "program": "dft", "energy_above_hull_meV_per_atom": 6, "magnetic_order": "none"}, "notes_on_the_results": {"notes": ["No barrier is given for interstitial O, since the search in the learned potential failed to reach the saddle of a hop that may decide the barrier, and a second search, in PET-OMat, gave no sound path either. So DFT had no sound path to calculate. The search ran in the learned potential PET-MAD, in a supercell of 112 atoms that repeats every 10.4 Å, with the crystal's lattice held. The interstitial and its saddles were then relaxed again in a cell of 224 atoms (14.1 Å), whose energies are given. The potential has no notion of charge. The interstitial can rest in several forms. Form A is at (0.12, 0.25, 0.65), with 1 Mo at 1.92 Å and 1 O at 1.43 Å. Form B, which is as low, is at (0.12, 0.26, 0.15), with 1 Mo at 1.92 Å and 1 O at 1.43 Å. Form C, which is 0.10 eV higher, is at (0.11, 0.51, 0.65), with 1 Mo at 1.91 Å and 1 O at 1.43 Å. Form D, which is 0.27 eV higher, is at (0.16, 0.47, 0.99), with 1 Mo at 1.90 Å and 1 O at 1.45 Å. Form E, which is 0.27 eV higher, is at (0.16, 0.03, 0.49), with 1 Mo at 1.90 Å and 1 O at 1.45 Å. Form F, which is 0.30 eV higher, is at (0.52, 0.25, 0.77), with 1 Mo at 1.92 Å and 1 O at 1.44 Å. Form H, which is 0.35 eV higher, is at (0.81, 0.24, 0.01), with 2 Mo at 2.00 to 2.28 Å and 1 O at 1.44 Å. Form I, which is 0.36 eV higher, is at (0.81, 0.26, 0.51), with 2 Mo at 2.00 to 2.27 Å and 1 O at 1.44 Å. Form J, which is 0.50 eV higher, is at (0.53, 0.03, 0.61), with 1 Mo at 2.04 Å and 1 O at 1.41 Å. Form K, which is 0.47 eV higher, is at (0.18, 0.61, 0.72), with 1 Mo at 1.93 Å and 1 O at 1.46 Å. Form L, which is 0.48 eV higher, is at (0.18, 0.89, 0.22), with 1 Mo at 1.94 Å and 1 O at 1.46 Å. Form G is 0.31 eV higher. Energies are counted from the interstitial's lowest form. The interstitial's lowest hops are one from form C to form K, in which 2 atoms move together, by 0.84 and 0.76 Å, with its saddle at 0.53 eV; one from form E to form F, in which 2 atoms move together, by 2.27 and 1.98 Å, at 1.10 eV; one from form A to form J, in which 2 atoms move together, by 3.39 and 0.77 Å, at 1.54 eV; one from form I to form K, in which 2 atoms move together, by 3.05 and 2.44 Å, at 1.96 eV; one from form H to form L, in which 2 atoms move, but not in step, by 3.07 and 2.43 Å, at 1.99 eV. Of 120 candidate hops, 7 were followed to a saddle. Halfway along, and roughly relaxed by the potential in the smaller cell, 2 hops whose saddles weren't reached lie at 0.55 eV and 0.56 eV. The search broke down there, so that is no result. Their bands had their highest images at 9.11 eV and 1.69 eV when given up, which is no result either. The search was then repeated with PET-OMat as the potential. As the potential relaxes them, without DFT, the hops that it followed to a saddle cross the crystal along b at 1.42 eV, which is at best an upper limit. That figure doesn't count as a value. Halfway along, and roughly relaxed by the potential in the smaller cell, 6 hops whose saddles weren't reached lie at 0.43 eV, 0.50 eV, 0.64 eV, 0.79 eV, 0.82 eV and 0.86 eV. The search broke down there, so that is no result. 5 of their bands had their highest images at 1.94 eV, 2.08 eV, 16.91 eV, 10.64 eV and 1.54 eV when given up, which is no result either. Every barrier, place, length and energy here, but the perfect crystal's, comes from structures that the learned potential relaxed and DFT didn't. Fixed settings of the search for hops, unless a run says otherwise: BFGS relaxes the defect's forms to 0.015 eV/Å or for 150 steps, whichever comes first. Each hop is first relaxed halfway along, in up to 5 of the roomiest ways past the atoms in between. Only hops that may bear on a barrier, and a few more, get a band, by one of those ways. Another way gets one only if its middle lies below that band's top, so a lower way can be missed. A band starts with 5 to 9 images between its ends, and has springs of 1 eV/Å² and the improved tangent. FIRE moves it to 0.3 eV/Å or for 25 steps, and then, with its top image climbing and looser limits for the others, to 0.04 eV/Å or for 80 steps. A band that passes a resting place is split there. A top image that hasn't settled is then moved on its own, by BFGS. A hop is given up if its ends relax to other places, if over 0.12 eV/Å is left on its top image, or if an atom jumps over 2.2 Å between images. In a larger cell BFGS relaxes each form and saddle to 0.01 eV/Å or for 110 steps, with a saddle kept from moving along its unstable mode, or along its band if none is found. It counts as lost there if its fastest atom's distance to one of its 4 nearest neighbours changes by over 0.3 Å. Any band still running 120 minutes into the search is stopped, and so is any relaxation at 180 minutes. Fixed settings of the denser bands in PET-MAD: up to 12 hops that still have no saddle, and may decide the easiest path or the barrier that was asked for, get such bands from two starts, and keep the lower. Those have 7 to 35 images between their ends, whatever number the run has set, and springs of 5 eV/Å². FIRE moves them whole for up to 250 steps, and only then do their top images climb, by BFGS. They are given up 220 minutes into the search, and in this potential the search's other two limits on time are 180 minutes longer than usual. Within one search, any second potential only recalculates the energies, with no atom moved, and its figures aren't given here.", "The remaining notes are on the crystal's structure and ground state.", "The crystal's relaxation began in space group P2_1 with 56 atoms in the primitive cell, and ended within 0.03 Å of the higher symmetry of space group P2_1/c."]}, "run_times": {"this_calculation": ["The learned potential PET-MAD, relaxations and nudged elastic bands for an interstitial's hops, then single points of the smaller cell in PET-OMat (113 atoms, at least 7 paths, minima and saddles relaxed again with 225 atoms): 5.1 h on 16 vCPUs (Intel Xeon).", "The learned potential PET-OMat, relaxations and nudged elastic bands for an interstitial's hops, then single points of the smaller cell in PET-MAD (113 atoms, at least 21 paths, minima and saddles relaxed again with 225 atoms): 5.1 h on 16 vCPUs (Intel Xeon).", "Together these used 162 vCPU-hours."]}}